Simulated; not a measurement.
{"formula": "KHgI3", "space_group": "Pna2_1", "property": "orbital make-up of the electronic states", "method": {"name": "r²SCAN+rVV10, with Löwdin's projections of the states", "program": "our DFT code", "known_error": "In our tests on 61 crystals, our DFT code and VASP agreed within 0.05 eV on a centre and 1 point on a share nine times in ten, but another choice of orbitals often changes a share by 10 to 60% of itself, and typically moves a centre by 0.1 eV, or by 0.3 for an early metal's d and 0.7 for a metal's p."}, "notes": ["Our DFT code projects the states on free atoms' orbitals, made orthogonal by Löwdin's method, and our own script averages over energy, so counts and shares are approximate.", "A shell's centre is the mean energy of the middle 80% of its filled states, over all its element's atoms, and its marks are the means around their 10% and 90% points. Its count includes its share of the bonds, so a formally empty shell has one too.", "Energies are from the valence-band top, and states are counted down to −17 eV. A shell may have gaps between its marks, so its centre is a mean and needn't be a level. Weight in a distant band can pull a mark far out, and the centre too.", "The shares of the highest filled and the lowest empty state are means over any states that are degenerate with them. Those within 0.3 eV can differ, since a flatter band nearby can outweigh that state.", "These states are calculated without spin–orbit coupling, which would split Hg 5d and I 5p.", "The remaining notes are on the crystal's structure and ground state.", "The gap of a halide in r²SCAN+rVV10 is typically 25 to 35% too narrow, by our tests.", "With spin–orbit coupling a gap in r²SCAN+rVV10 is usually too narrow, so it needn't be nearer the real one than the gap without."], "caution": "Some of these results are doubtful; see the notes after them.", "values": {"filled_shells": {"K 3p": {"electrons_per_atom": 6.0, "centre_eV": -12.89, "lower_mark_eV": -12.9, "upper_mark_eV": -12.8}, "Hg 5d": {"electrons_per_atom": 10.0, "centre_eV": -6.1, "lower_mark_eV": -6.3, "upper_mark_eV": -5.5}, "I 5p": {"electrons_per_atom": 5.5, "centre_eV": -1.25, "lower_mark_eV": -3.1, "upper_mark_eV": -0.4}}, "shares_within_0.3_eV_of_the_valence_band_top_percent": {"I 5p": 96, "Hg 5d": 3, "the rest": 1}, "shares_within_0.3_eV_of_the_conduction_band_bottom_percent": {"I 5p": 44, "Hg 5d": 1, "the rest": 55}, "shares_of_the_highest_filled_state_percent": {"I 5p": 96, "Hg 5d": 3, "the rest": 1}, "shares_of_the_lowest_empty_state_percent": {"I 5p": 39, "Hg 5d": 1, "the rest": 60}}, "structure": {"cell": {"a": 8.439, "b": 8.252, "c": 11.653}, "sites": [["K", "4a", 0.1147, 0.0806, 0], ["Hg", "4a", 0.3262, 0.1412, 0.3404], ["I", "4a", -0.0558, 0.6861, 1.0063], ["I", "4a", 0.308, 0.3452, 0.8007], ["I", "4a", 0.2757, 0.3804, 0.1791]], "relaxed_in": "r²SCAN+rVV10", "starting_structure": "a calculated one from the Materials Project"}, "ground_state": {"method": "r²SCAN+rVV10", "program": "our DFT code", "energy_above_hull_meV_per_atom": 1, "magnetic_order": "none"}, "notes_on_the_results": {"notes": ["The highest energy at which K 3p holds most of the states is −12.83 eV, and the next band begins 0.65 eV above that.", "The rest of the states lies in shells that aren't named, such as most elements' outer s, or in no orbital, as between the atoms. At the conduction-band bottom it is so large that the named shells are a poor description. Most metals' empty p shells aren't projected on, so their neighbours' counts and shares take in part of that weight.", "The remaining notes are on the crystal's structure and ground state.", "The crystal's relaxation moved far from the starting structure.", "The ground state's band edges weren't searched for again with spin–orbit coupling, so its gap with that may be too wide."]}, "run_times": {"this_property": ["Our DFT code, r²SCAN+rVV10 single point with density of states (20 atoms, 3×3×3 k-mesh, 245-point k-mesh for the density of states): 1.9 min on 16 vCPUs (AMD EPYC)."]}}